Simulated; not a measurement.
{"formula": "FeCl2", "space_group": "R-3m", "property": "relaxed structure and ground state", "method": {"name": "BEEF-vdW", "program": "VASP 6.6.1", "in_general": "The crystal is relaxed with density functional theory in VASP, a plane-wave PAW code, using BEEF-vdW, a nonlocal van der Waals functional that was trained on molecules, solids and surfaces, with spin. DFT starts from a learned potential's guess (PET-MAD or PET-OMat) where that lies near the starting structure, and from the starting structure too where the guess goes far. A few collinear magnetic orders are tried wherever a moment survives, and the relaxation keeps the starting symmetry unless such an order lowers it. All this is at 0 K, for perfectly ordered crystals, without zero-point energy, spin–orbit coupling or a Hubbard U. VASP gives the energies, forces and stresses, and our own optimiser moves the atoms and the cell, with the stress corrected for the finite cutoff.", "caveats": ["The ground state's runs didn't search the filling of the open d or f shell, so a state of lower energy, perhaps with a gap, may have been missed."]}, "caution": "Some of these results are doubtful; see the notes after them.", "structure": {"cell": {"a": 3.595, "c": 18.45}, "sites": [["Fe", "3a", 0, 0, 0], ["Cl", "6c", 0, 0, 0.2579]], "relaxed_in": "BEEF-vdW", "starting_structure": "a calculated one from the Materials Project", "before_relaxation": {"space_group": "R-3m", "cell": {"a": 3.526, "c": 18.275}, "sites": [["Fe", "3a", 0, 0, 0], ["Cl", "6c", 0, 0, 0.2579]]}}, "values": {"volume_Å3_per_atom": 22.94, "density_g_per_cm3": 3.06, "formation_energy_eV_per_atom": -0.88, "band_gap_eV": 0.0, "magnetic_order": "ferromagnetic", "net_spin_moment_μB_per_formula_unit": 4.0, "largest_atomic_spin_moment_μB": 3.53}, "notes_on_the_results": {"notes": ["Relaxed FeCl₂: space group R-3m, 3 atoms in the primitive cell, 22.94 Å³ per atom, 3.06 g/cm³", "Neighbours: Fe has 6 Cl at 2.50 Å [FeCl₆ octahedron]. Cl has 3 Fe at 2.50 Å. The shortest Fe–Fe distance is 3.59 Å.", "The strongest bonds, judged by their lengths, form layers, and the shortest contact between those is Cl–Cl at 3.95 Å.", "Formation energy: −0.880 eV per atom, from ferromagnetic bcc Fe (space group Im-3m) and Cl₂ molecules.", "Magnetism: undecided, since the lowest states are too close to rank with confidence. One has opposed spins and no net moment, and the results here are for another, which is ferromagnetic, with a net moment of 4.00 μB per formula unit (μ₀M = 0.677 T). The moments within atomic spheres, whose radii are about 0.4 of each atom's shortest bond and so grow with it, are Fe 3.53, Cl 0.15 μB.", "No state is clearly lower than this one, of those found from 14 collinear starts. On the structure relaxed from parallel spins, rougher runs with fewer k-points give the states these energies in meV per Fe, by the share of Fe–Fe pairs that are opposed: none at 3.59 Å and all at 6.50 Å, −0.3; none at 3.59 Å and half at 6.50 Å, −0.1; parallel, 0; 1/3 at 3.59 Å and 5/6 at 6.50 Å, +35. With each relaxed and with the full k-points, the best other state lies 1.2 meV per Fe lower. That is within these runs' error, and here parallel spins are shown. The list leaves out further states, from +35 up.", "The Fe ions lie on a symmetry axis with their d level partly filled. Uniform strains that split it led to no clearly lower state, but no run started from a Jahn–Teller distortion that alternates from ion to ion. So BEEF-vdW could have missed a gap that needs such a distortion, or an order of the orbitals or charges.", "Band gap (BEEF-vdW): none, so it is a metal. The density of states at the Fermi level, averaged over about 0.1 eV, is 0.88 per eV per atom. Its spin polarisation is 100%, in favour of the minority spin. It is a half-metal: the majority spin has a gap of 4.28 eV, with the Fermi level 1.24 eV above the gap's lower edge."]}, "run_times": {"this_calculation": ["VASP, BEEF-vdW single point, 18 runs (light settings): from 21 s (3 atoms, 64 k-points, spin-polarised) to 23 min (3 atoms, 196 k-points, spin-polarised) on 16 vCPUs, summing to 59 min.", "The learned potential PET-OMat, finite-difference Hessian to precondition DFT's relaxation, 4 runs: from 7 s (3 atoms) to 11 s (6 atoms) on 4 vCPUs (Intel Xeon), summing to 35 s.", "VASP, BEEF-vdW relaxation, 5 runs (spin-polarised): from 3.3 min (3 atoms, 338 k-points, 3 steps) to 11 min (6 atoms, 968 k-points, 3 steps) on 16 vCPUs, summing to 34 min.", "VASP, BEEF-vdW single point with band energies (3 atoms, 1,936 k-points, bands at 193 k-points, spin-polarised): 3.1 min on 16 vCPUs (AMD EPYC).", "Together these used 26 vCPU-hours."]}}